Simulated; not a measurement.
{"formula": "Y2MgSe4", "space_group": "Fd-3m", "property": "surface energy and band edges", "of": {"face": "(1 1 0)", "termination": "half a plane of YSe2, with YMgSe2 at 2.05 Å beneath it as cut"}, "method": {"name": "r²SCAN+rVV10 on a slab, with HSE06 for the band edges that are marked so", "program": "dft", "known_error": "In our tests on ten faces, ionisation energies were on average 0.4 eV off in HSE06 and 0.8 in r²SCAN, and up to 1.1 and 1.7 too low (MgO), and seven faces' affinities 0.3 and 0.4 eV off on average, and up to 0.9 and 1.2; the surface energy is untested."}, "notes": ["The band edges are the crystal's own, and leave out the face's states in the gap.", "The cut leaves half of one plane on each side, and a face that ends in a whole plane can have very different values.", "The cut breaks 8.4 Y–Se (2.85 Å) and 2.1 Mg–Se (2.59 Å) bonds per nm², for the two new faces together.", "The slab is bare and stoichiometric. A learned potential (PET-OMat) chose its cut and starting positions, from which r²SCAN+rVV10 relaxed it, with its middle held. A reconstruction may have been missed.", "The remaining notes are on the crystal's structure and ground state.", "The gap in r²SCAN+rVV10 is typically 20 to 30% too narrow, by our tests."], "caution": "Some of these results are doubtful; see the notes after them.", "structure": {"origin_choice": 2, "cell": {"a": 11.588}, "sites": [["Y", "16c", 0, 0, 0], ["Mg", "8b", 0.375, 0.375, 0.375], ["Se", "32e", 0.2459, 0.2459, 0.2459]], "relaxed_in": "r²SCAN+rVV10", "starting_structure": "a calculated one from the Materials Project", "slab": {"atoms": 70, "thickness_A": 20.5, "surface_cell": {"a": 8.19, "b": 11.59, "gamma": 90.0}}}, "values": {"surface_energy_J_per_m2": 0.96, "ionisation_energy_eV": 6.21, "electron_affinity_eV": 4.44, "ionisation_energy_hse06_eV": 6.48, "electron_affinity_hse06_eV": 4.31, "gap_at_face_eV": 1.14, "filled_surface_states_above_valence_top_eV": 0.63, "tensile_surface_stress_averaged_over_directions_N_per_m": -0.2, "outer_atoms_move_out_from_slab_middle_A": {"Se": {"least": -0.01, "greatest": 0.12}, "Y": -0.29}}, "ground_state": {"method": "r²SCAN+rVV10", "program": "dft", "energy_above_hull_meV_per_atom": 7, "magnetic_order": "none"}, "notes_on_the_results": {"notes": ["Another cut of this face, which the learned potential puts about as low or lower, wasn't calculated to the end or failed a check."]}, "run_times": {"this_property": ["The learned potential PET-OMat, first guess at the structure, which DFT may not use (14 atoms): 9 s on 4 vCPUs (AMD EPYC).", "The learned potential PET-OMat, screening and relaxations of candidate slabs, 3 runs (at most 128 atoms): from 56 s (1 face) to 5.3 min (8 faces) on 16 vCPUs, summing to 7.5 min.", "r²SCAN+rVV10 single point, 15 runs: from 22 s (56 atoms, 2 k-points, cell with vacuum) to 9.0 min (84 atoms, 28 k-points, cell with vacuum) on 16 vCPUs, summing to 26 min.", "r²SCAN+rVV10 single point, 3 runs: from 13 s (14 atoms, 36 k-points) to 38 s (28 atoms, 30 k-points) on 4 vCPUs (AMD EPYC), summing to 84 s.", "r²SCAN+rVV10 relaxation in a fixed cell, 6 runs (cell with vacuum): from 46 s (42 atoms, 4 k-points, 6 steps) to 2.2 min (84 atoms, 4 k-points, 8 steps) on 16 vCPUs (AMD EPYC), summing to 8.7 min.", "r²SCAN+rVV10 single point with band energies, 3 runs (6 k-points, cell with vacuum): from 2.8 min (70 atoms, bands at 14 k-points) to 5.2 min (84 atoms, bands at 14 k-points) on 16 vCPUs, summing to 13 min.", "r²SCAN+rVV10 single point with band energies, 2 runs (14 atoms, bands at 1 k-point): 8 s (16 k-points) and 9 s (3×3×3 k-mesh) on 4 vCPUs (AMD EPYC).", "HSE06 single point (14 atoms, 3×3×3 k-mesh): 15 s on 16 vCPUs (AMD EPYC).", "HSE06 single point, 3 runs (cell with vacuum): from 26 min (56 atoms, 2 k-points) to 45 min (42 atoms, 4 k-points) on 16 vCPUs (AMD EPYC), summing to 1.7 h.", "Together these used 42 vCPU-hours.", "These runs were for 4 cuts of its faces together."]}}